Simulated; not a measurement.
{"formula": "TlRu(SO4)2", "space_group": "R-3", "property": "electric field gradients and quadrupole couplings", "method": {"name": "r²SCAN", "program": "dft", "known_error": "In our tests on 74 crystals, none a known magnet or with a U, 83 quadrupole couplings lay typically 10% from the measured ones, but small ones can be far off, and in four salts with nearly degenerate d orbitals Fe's Mössbauer splittings were mostly 1.6 to 3 times too large."}, "notes": ["The gradients are for atoms at rest. Vzz is the tensor's principal value of largest size. A coupling is the size of eQVzz/h, for the isotope's tabulated quadrupole moment Q (Stone, IAEA, INDC(NDS)-0833, 2021). A site's number counts its element's sites in the structure's order.", "Spin–orbit coupling is left out, which can move the gradients at and beside Tl. In our tests it moved some heavy elements' by next to nothing, and Bi's in Bi₂Se₃ by over half.", "We haven't compared a gradient at Tl with measurement, so the known error doesn't cover it.", "The gradients are those of the magnetic state, whose order, uneven filling of the orbitals or slight distortion can give a site a gradient or an asymmetry that the structure's symmetry forbids. Where it makes a site's atoms differ, the largest is given. An NQR line leaves out the hyperfine field of that order, which would split it.", "The remaining notes are on the crystal's structure and ground state.", "The magnetic orders were compared without spin–orbit coupling, which is strong on Ru, and can change which is lowest.", "r²SCAN can choose the wrong magnetic order, or give one to a crystal that really has none."], "caution": "The crystal's structure or ground state is in some doubt; see the notes after the results.", "structure": {"cell": {"a": 4.783, "c": 25.207}, "sites": [["Tl", "3a", 0, 0, 0], ["Ru", "3b", 0, 0, 0.5], ["S", "6c", 0, 0, 0.2345], ["O", "6c", 0, 0, 0.2922], ["O", "18f", 0.0162, 0.3027, 0.215]], "relaxed_in": "r²SCAN", "starting_structure": "a calculated one, made by putting other elements into a structure from the Materials Project or the Crystallography Open Database and relaxing it with the learned potential PET-OMat"}, "values": {"sites": {"Tl": {"Vzz_1e21_V_per_m2": 6.89, "asymmetry": 0.0}, "Ru": {"Vzz_1e21_V_per_m2": 17.9, "asymmetry": 0.0, "isotope": "101Ru", "quadrupole_coupling_size_MHz": 199, "highest_NQR_line_MHz": 59.7}, "S": {"Vzz_1e21_V_per_m2": -2.77, "asymmetry": 0.0, "isotope": "33S", "quadrupole_coupling_size_MHz": 4.65, "highest_NQR_line_MHz": 2.33}, "O1": {"Vzz_1e21_V_per_m2": 12.6, "asymmetry": 0.0, "Vzz_axis": "along c (towards a neighbouring S)", "isotope": "17O", "quadrupole_coupling_size_MHz": 7.79, "highest_NQR_line_MHz": 2.34}, "O2": {"Vzz_1e21_V_per_m2": 14.7, "asymmetry": 0.33, "Vzz_axis": "towards a neighbouring S", "isotope": "17O", "quadrupole_coupling_size_MHz": 9.1, "highest_NQR_line_MHz": 2.68}}}, "ground_state": {"method": "r²SCAN", "program": "dft", "energy_above_hull_meV_per_atom": 0, "magnetic_order": "antiferromagnetic", "kind_of_order_is_decided_in_this_method": false}, "notes_on_the_results": {"notes": ["By Löwdin's projections, O1's p orbital along the axis of Vzz holds 1.44 electrons, and the two across it 1.75 each on average; O2's p orbital along the axis of Vzz holds 1.42 electrons, and the two across it 1.77 each on average. These counts move charge from anions to cations, so they compare only between sites with like neighbours, and to about 0.03 electron. In our tests such counts followed large changes of a gradient, but not always those of about 10%.", "The remaining notes are on the crystal's structure and ground state.", "The magnetic order is undecided, since the lowest states are too close to rank with confidence.", "The gap depends on the order: in r²SCAN and on the same k-points, another state, with a net moment of 1.0 μB per formula unit, has a gap that is 0.11 eV narrower.", "Without a U, the gap in r²SCAN of a compound with moments on an open d shell can be several times too narrow."]}, "run_times": {"this_property": ["r²SCAN single point with electric field gradients (24 atoms, 128 k-points, spin-polarised): 23 s on 16 vCPUs (AMD EPYC).", "r²SCAN single point (24 atoms, 128 k-points, spin-polarised): 32 s on 16 vCPUs (AMD EPYC).", "Together these used 15 vCPU-minutes."]}}